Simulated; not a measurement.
{"formula": "NiZn3", "space_group": "I4/mmm", "property": "plasma frequency and Fermi velocity", "method": {"name": "r²SCAN", "program": "The DFT code and BoltzTraP2 26.3.1", "known_error": "In our tests on 28 metals, its plasma frequencies missed the measured ones by 13% in the median and were mostly too high, most of all in the magnets Fe and FeSn, at 1.7 and 2.6 times the measured."}, "notes": ["BoltzTraP2 interpolated the bands from 525 irreducible k-points. The sums over the Fermi surface are at 300 K, without spin–orbit coupling. The plasma frequency is Drude's, unscreened. All electrons are taken to have one mean free path λ, which isn't calculated. Correlations that make electrons heavier are left out."], "caution": "The crystal's structure or ground state is in some doubt; see the notes after the results.", "structure": {"cell": {"a": 3.686, "c": 14.79}, "sites": [["Ni", "4e", 0, 0, 0.1232], ["Zn", "4c", 0, 0.5, 0], ["Zn", "4d", 0, 0.5, 0.25], ["Zn", "4e", 0, 0, 0.3742]], "relaxed_in": "r²SCAN", "starting_structure": "a calculated one from the Alexandria database"}, "values": {"plasma_frequency_eV": 6.92, "rms_fermi_velocity_1e5_m_per_s": 8.24, "resistivity_times_mean_free_path_1e-16_ohm_m2": 8.81, "lowest_plasma_frequency_eV": 6.47, "highest_plasma_frequency_eV": 7.13, "resistivity_times_mean_free_path_along_best_axis_1e-16_ohm_m2": 8.64, "resistivity_times_mean_free_path_along_worst_axis_1e-16_ohm_m2": 9.16}, "ground_state": {"method": "r²SCAN", "program": "dft", "energy_above_hull_meV_per_atom": 38, "magnetic_order": "none"}, "notes_on_the_results": {"notes": ["The plasma frequency is 7.13 eV in the ab plane and 6.47 along c, with a root mean square of 6.92. On their own k-mesh, these sums have 0.34 states per eV and atom at the Fermi level.", "The resistivity times λ is 8.64 × 10⁻¹⁶ Ω m² in the ab plane and 9.16 along c, with a harmonic mean of 8.81.", "The remaining notes are on the crystal's structure and ground state.", "Another structure of this formula, one from the Materials Project in space group I4/mmm too but with its atoms arranged differently, lies 5 meV per atom below the crystal."]}, "run_times": {"this_property": ["r²SCAN single point with band energies, 2 runs (8 atoms, 512 k-points): 18 s (bands at 87 k-points) and 26 s (bands at 180 k-points) on 4 vCPUs (Intel Xeon).", "r²SCAN single point with band energies, 3 runs (8 atoms, 512 k-points): from 10 s (bands at 320 k-points) to 20 s (bands at 525 k-points) on 16 vCPUs (Intel Xeon), summing to 45 s.", "BoltzTraP2, band interpolation and Boltzmann transport, 3 runs (8 atoms, 5 bands): from 10 s (87 irreducible k-points) to 12 s (180 irreducible k-points) on 4 vCPUs (AMD EPYC), summing to 33 s.", "Together these used 17 vCPU-minutes."]}}